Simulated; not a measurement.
{"formula": "BiSb3Te6", "space_group": "R-3m", "property": "barrier to an ion's migration", "of": {"ion": "Bi", "charge": 3, "mechanism": "interstitial", "path": "the easiest"}, "method": {"name": "a search for hops in the learned potential PET-MAD, which gave no path to be calculated in r²SCAN+rVV10", "program": "UPET 0.3.1 and ASE 3.30", "known_error": "For insulators' own interstitials we have compared only four barriers with measurements, and plain r²SCAN was 0.2 to 0.4 eV too low for F in three fluorites, and 0.06 for Ag in AgBr."}, "notes": ["The search ran in the learned potential PET-MAD, in a supercell of 80 atoms that repeats every 14.4 Å, with the crystal's lattice held. The interstitial and its saddles were then relaxed again in a cell of 320 atoms (22.5 Å), whose energies are given. The potential has no notion of charge.", "Within one search, any second potential only recalculates the energies, with no atom moved, and its figures aren't given here.", "The values leave out spin–orbit coupling.", "The remaining notes are on the crystal's structure and ground state.", "The ground state's band edges weren't searched for again with spin–orbit coupling, so its gap with that may be too wide. The ground state's two gaps alone don't show whether spin–orbit coupling has inverted the bands.", "Without spin–orbit coupling, the gap in r²SCAN+rVV10 of a compound of Pb, Bi or Po can be far wider than the real one, as it is in PbTe and Bi₂Te₃.", "With spin–orbit coupling a gap in r²SCAN+rVV10 is usually too narrow, unless the bands are inverted, so it needn't be nearer the real one than the gap without."], "values": {"barrier_eV": null}, "structure": {"cell": {"a": 8.628, "c": 31.106}, "sites": [["Bi", "6c", 0, 0, 0.3984], ["Sb", "18h", 0.1659, 0.8341, 0.9363], ["Te", "3a", 0, 0, 0], ["Te", "6c", 0, 0, 0.2162], ["Te", "9e", 0.5, 0, 0], ["Te", "18h", 0.1621, 0.8379, 0.1192]], "relaxed_in": "r²SCAN+rVV10", "starting_structure": "an ordered model of a disordered alloy, made by putting other elements into a structure from the Materials Project or the Crystallography Open Database and relaxing it with the learned potential PET-OMat"}, "ground_state": {"method": "r²SCAN+rVV10", "program": "dft", "energy_above_hull_meV_per_atom": 0, "magnetic_order": "none"}, "notes_on_the_results": {"notes": ["No barrier is given, since in the learned potential PET-MAD the extra Bi takes a site of Sb and pushes that atom out, which would then move on in its place.", "The interstitial can rest in several forms. Form A is at (0.33, 0.17, 0.05), with 6 Te at 3.08 to 3.21 Å and 1 Sb at 3.51 Å (1 atom of Sb has moved 3.2 Å). Form B, which is 0.15 eV higher, is at (0.33, 0.17, 0.17), with 6 Te at 3.06 to 3.09 Å and 2 Sb at 3.54 Å. Form C, which is 0.23 eV higher, is at (0.33, 0.67, 0.17), with 6 Te at 3.09 Å and 2 Bi at 3.51 Å. Form D, which is 0.82 eV higher, is at (0.09, 0.18, 0.21), with 2 Te at 2.77 to 3.20 Å and 2 Sb at 3.01 Å (1 atom of Te has moved 1.6 Å).", "Energies are counted from the interstitial's lowest form. The interstitial's lowest hops are one from form B to form D, of 2.49 Å, with its saddle at 1.03 eV; one from form C to form D, of 3.88 Å, at 1.04 eV in the smaller cell; one from form B to form C, of 4.30 Å along a, at 1.05 eV; one from form A to form D, of 3.09 Å, at 1.60 eV; one from form A to form D, of 6.05 Å, at 1.69 eV. A saddle that is given only for the smaller cell couldn't be followed into the larger. Of 22 candidate hops, 12 were followed to a saddle.", "As the potential relaxes them, without DFT, the hops that it followed to a saddle cross the crystal in the ab plane at 1.03 eV, which fails a check and may be far off. That figure doesn't count as a value. Halfway along, and roughly relaxed by the potential in the smaller cell, one hop whose saddle wasn't reached lies at 0.42 eV. The search broke down there, so that is no result. Its band had its highest image at 3.99 eV when given up, which is no result either. Every barrier, place, length and energy here, but the perfect crystal's, comes from structures that the learned potential relaxed and DFT didn't."]}, "run_times": {"this_property": ["The learned potential PET-MAD, relaxations and nudged elastic bands for an interstitial's hops, then single points of the smaller cell in PET-OMat (81 atoms, at least 12 paths, minima and saddles relaxed again with 321 atoms): 75 min on 16 vCPUs (AMD EPYC)."]}}